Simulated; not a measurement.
{"material": "amorphous Si₀.₆Zr₀.₄O₂ on InAlAs₂", "family": "amorphous insulators on silicon, germanium and other cubic channels", "design": {"channel": "InAlAs2", "host": "Si", "guest": "Zr", "share": 0.4, "nitrogen": 0}, "what": "one cell of amorphous Si₀.₆Zr₀.₄O₂", "formula": "Zr14O70Si21", "method": "Quenched from the melt with the learned potential PET-MAD, which also gave the vibrations, and relaxed with its cell in r²SCAN (our DFT code). The gap with vibrations is from one snapshot, so its difference from the gap at rest is noisy. A gap is at Γ. It passes over one filled level for every 20 anions, and up to as many empty ones that are spread over fewer than ten atoms. The optical permittivity is from r²SCAN in VASP.", "check_against_measurements": {"summary": "This method failed its check, against internal photoemission from one group on 12 channels and photoemission from seven groups on silicon. Between channels, a change in the insulator's conduction edge over the channel's valence edge was 0.68 eV off (root mean square), where 0.5 was allowed and predicting no change gives 0.70. A change of insulator was 0.69 eV off for electrons, against 0.64, and 0.87 for holes, against 0.92. Without silica, both were about twice as far off as predicting no change. Against internal photoemission, the conduction edges of insulators other than silica lay 0.5 eV too low on silicon, on average, and 0.5 eV too high on germanium. Barriers for holes were 0.7 eV too high on average, and Al₂O₃'s and HfO₂'s on silicon 0.9 to 2.3 eV too high. Nine of the alloy channels weren't compared, SiGe among them. The channel's gap, which the barrier for electrons subtracts, is unchecked, as are the density, the permittivity and the bonds.", "properties": {}}, "caveats": ["By our own rule, a cell is partly crystallised if its cations' strongest Bragg peak is over half a perfect crystal's. Glassy ones have 0.15 to 0.4 of it, and some lie between.", "The hybrid's gaps of these glasses can miss those of real films by about 2 eV either way. Silica's is 9.9 eV against a measured 8.9 (Afanas'ev and Stesmans, 2000)."], "quench_ps": 13.8, "partly_crystallised": false, "density_g_cm3": 3.252, "optical_permittivity_zz": 2.812, "gap_ev": {"r2scan": 5.138, "hse06": 6.282, "dielectric_dependent_pbe0": 8.115, "dielectric_dependent_pbe0_with_vibrations": 7.611}, "cations": {"Si": {"anions_around": 4.0, "median_bond_angstrom": 1.623}, "Zr": {"anions_around": 5.714, "median_bond_angstrom": 2.065}}, "largest_force_left_ev_angstrom": 0.049, "structure_from_learned_potential": {"lattice_angstrom": [[11.495, 0.0, 0.0], [0.0, 11.495, 0.0], [0.0, 0.0, 11.495]], "sites_fractional": [["O", 0.9072, 0.1988, 0.9564], ["O", 0.0198, 0.6078, 0.8382], ["O", 0.5497, 0.2245, 0.3964], ["O", 0.0145, 0.1348, 0.1356], ["O", 0.9077, 0.4022, 0.8699], ["O", 0.6242, 0.6248, 0.6503], ["Si", 0.4129, 0.2424, 0.4085], ["Si", 0.0644, 0.5346, 0.4918], ["Zr", 0.7706, 0.7127, 0.2626], ["Si", 0.1991, 0.8078, 0.0917], ["Si", 0.3496, 0.7257, 0.6423], ["Si", 0.5537, 0.5002, 0.2983], ["Si", 0.6819, 0.178, 0.4015], ["O", 0.2216, 0.6995, 0.6866], ["O", 0.4458, 0.02, 0.9763], ["O", 0.2401, 0.9695, 0.812], ["Si", 0.1045, 0.1731, 0.2353], ["O", 0.488, 0.9681, 0.2167], ["O", 0.4328, 0.338, 0.9581], ["Zr", 0.2643, 0.3452, 0.9115], ["O", 0.6494, 0.8276, 0.312], ["O", 0.5919, 0.8491, 0.6489], ["Zr", 0.8139, 0.4529, 0.3867], ["Si", 0.205, 0.5516, 0.053], ["O", 0.2517, 0.6754, 0.0977], ["O", 0.9932, 0.9154, 0.5422], ["O", 0.1693, 0.4638, 0.5573], ["O", 0.3863, 0.632, 0.5381], ["O", 0.8948, 0.567, 0.2365], ["O", 0.0268, 0.8851, 0.7671], ["Zr", 0.746, 0.3814, 0.7331], ["Si", 0.8528, 0.3245, 0.9783], ["O", 0.7851, 0.4391, 0.5727], ["Zr", 0.811, 0.6261, 0.6088], ["O", 0.5422, 0.4041, 0.1936], ["O", 0.9043, 0.8102, 0.3138], ["O", 0.3569, 0.314, 0.2992], ["O", 0.5799, 0.3914, 0.7207], ["Si", 0.9017, 0.5479, 0.8746], ["O", 0.7705, 0.2144, 0.7333], ["O", 0.186, 0.1628, 0.5921], ["O", 0.7137, 0.3415, 0.9568], ["O", 0.1156, 0.6556, 0.4307], ["Zr", 0.1466, 0.5511, 0.7361], ["O", 0.5488, 0.4632, 0.4351], ["O", 0.8017, 0.6315, 0.4395], ["O", 0.8343, 0.9994, 0.6901], ["Si", 0.1163, 0.9263, 0.8661], ["O", 0.3448, 0.462, 0.7052], ["O", 0.5173, 0.9526, 0.4477], ["Si", 0.0347, 0.1528, 0.9985], ["O", 0.932, 0.1687, 0.5782], ["O", 0.6862, 0.5448, 0.2772], ["Zr", 0.3182, 0.6404, 0.3708], ["O", 0.1468, 0.3742, 0.7721], ["O", 0.2289, 0.5029, 0.3125], ["O", 0.2922, 0.8012, 0.3375], ["O", 0.5655, 0.5845, 0.9977], ["O", 0.8506, 0.7793, 0.6656], ["O", 0.3216, 0.2233, 0.7879], ["Si", 0.2527, 0.3873, 0.2402], ["O", 0.7166, 0.7337, 0.0933], ["O", 0.8958, 0.3797, 0.1015], ["O", 0.6784, 0.0614, 0.3174], ["O", 0.1545, 0.9621, 0.4034], ["O", 0.6385, 0.7497, 0.8604], ["Si", 0.6137, 0.7181, 0.9996], ["Zr", 0.0633, 0.8147, 0.3637], ["Si", 0.5811, 0.7336, 0.7323], ["Zr", 0.0635, 0.0846, 0.5063], ["O", 0.278, 0.4378, 0.1052], ["O", 0.1459, 0.2385, 0.9782], ["Si", 0.8113, 0.1262, 0.6329], ["Zr", 0.3789, 0.0644, 0.8166], ["O", 0.1391, 0.3092, 0.2243], ["Si", 0.9351, 0.5167, 0.115], ["O", 0.4581, 0.6023, 0.2802], ["Si", 0.591, 0.9512, 0.3241], ["O", 0.9839, 0.4507, 0.4156], ["O", 0.2275, 0.5274, 0.916], ["O", 0.7123, 0.1273, 0.5305], ["Si", 0.4916, 0.9274, 0.5858], ["O", 0.1467, 0.8263, 0.9622], ["O", 0.0722, 0.5326, 0.0912], ["Si", 0.9267, 0.8951, 0.6666], ["O", 0.7641, 0.2855, 0.3632], ["O", 0.5112, 0.8089, 0.0406], ["O", 0.4688, 0.0361, 0.6729], ["O", 0.4414, 0.7098, 0.749], ["O", 0.3916, 0.3194, 0.5282], ["O", 0.2199, 0.0944, 0.2148], ["Zr", 0.5636, 0.4163, 0.0252], ["O", 0.3689, 0.8537, 0.5857], ["O", 0.0558, 0.0323, 0.9333], ["O", 0.3104, 0.8962, 0.1157], ["Zr", 0.3022, 0.9829, 0.3131], ["Zr", 0.2462, 0.3146, 0.6376], ["Si", 0.4466, 0.9249, 0.0802], ["O", 0.1078, 0.8278, 0.1937], ["O", 0.3529, 0.116, 0.4121], ["O", 0.0401, 0.1609, 0.3573], ["O", 0.869, 0.5806, 0.0065], ["O", 0.7962, 0.5584, 0.7832], ["O", 0.9957, 0.5782, 0.6105], ["Zr", 0.4861, 0.4755, 0.6042]]}, "structure_after_r2scan": {"lattice_angstrom": [[11.79, -0.072, -0.122], [-0.072, 11.518, 0.152], [-0.122, 0.152, 11.236]], "sites_fractional": [["O", 0.9165, 0.202, 0.9535], ["O", 0.0125, 0.6146, 0.8366], ["O", 0.5482, 0.2285, 0.416], ["O", 0.0311, 0.1224, 0.1251], ["O", 0.9111, 0.4063, 0.8705], ["O", 0.6264, 0.6297, 0.6447], ["Si", 0.4135, 0.2426, 0.4181], ["Si", 0.0593, 0.5378, 0.4893], ["Zr", 0.7683, 0.7191, 0.2633], ["Si", 0.1985, 0.8099, 0.0954], ["Si", 0.3498, 0.7215, 0.6413], ["Si", 0.5513, 0.5018, 0.2994], ["Si", 0.6756, 0.1822, 0.4015], ["O", 0.2257, 0.6969, 0.6889], ["O", 0.4464, 0.0169, 0.9691], ["O", 0.2437, 0.9609, 0.8061], ["Si", 0.1146, 0.1596, 0.2321], ["O", 0.4873, 0.964, 0.2104], ["O", 0.4365, 0.3443, 0.9621], ["Zr", 0.2718, 0.3549, 0.91], ["O", 0.6556, 0.8369, 0.3147], ["O", 0.588, 0.8525, 0.6464], ["Zr", 0.8132, 0.4548, 0.3868], ["Si", 0.1963, 0.5511, 0.0576], ["O", 0.2416, 0.6742, 0.1062], ["O", 0.9816, 0.912, 0.5346], ["O", 0.1652, 0.473, 0.5595], ["O", 0.3804, 0.6277, 0.5371], ["O", 0.8853, 0.5645, 0.2375], ["O", 0.031, 0.887, 0.7599], ["Zr", 0.7448, 0.3797, 0.7368], ["Si", 0.8593, 0.3231, 0.9795], ["O", 0.7821, 0.4435, 0.5725], ["Zr", 0.8071, 0.6293, 0.6092], ["O", 0.5506, 0.4036, 0.1962], ["O", 0.9038, 0.8161, 0.2979], ["O", 0.3628, 0.3127, 0.3], ["O", 0.5825, 0.3928, 0.7249], ["Si", 0.8997, 0.5507, 0.8748], ["O", 0.778, 0.2161, 0.7272], ["O", 0.1846, 0.1663, 0.5911], ["O", 0.7224, 0.3383, 0.9548], ["O", 0.1076, 0.657, 0.4207], ["Zr", 0.1361, 0.5555, 0.7376], ["O", 0.535, 0.4661, 0.4391], ["O", 0.812, 0.6383, 0.4377], ["O", 0.8383, 0.9987, 0.6925], ["Si", 0.1195, 0.9302, 0.8605], ["O", 0.3458, 0.4509, 0.7191], ["O", 0.5102, 0.953, 0.4409], ["Si", 0.0453, 0.1589, 0.9875], ["O", 0.9384, 0.1638, 0.5755], ["O", 0.6798, 0.5526, 0.2901], ["Zr", 0.3229, 0.6361, 0.3614], ["O", 0.1446, 0.3795, 0.772], ["O", 0.2295, 0.4939, 0.3192], ["O", 0.3143, 0.7994, 0.338], ["O", 0.5689, 0.5811, 0.9972], ["O", 0.8485, 0.7786, 0.6734], ["O", 0.3141, 0.223, 0.7921], ["Si", 0.2544, 0.3816, 0.2446], ["O", 0.7127, 0.7355, 0.0922], ["O", 0.899, 0.3766, 0.1065], ["O", 0.6633, 0.0728, 0.3105], ["O", 0.1648, 0.9506, 0.4214], ["O", 0.6378, 0.7505, 0.8583], ["Si", 0.6099, 0.7173, 0.9984], ["Zr", 0.0539, 0.818, 0.3681], ["Si", 0.5812, 0.7329, 0.7277], ["Zr", 0.0667, 0.078, 0.509], ["O", 0.2723, 0.438, 0.1068], ["O", 0.1498, 0.2515, 0.9773], ["Si", 0.8188, 0.1259, 0.6301], ["Zr", 0.3747, 0.065, 0.81], ["O", 0.1471, 0.2967, 0.2318], ["Si", 0.9336, 0.5148, 0.1195], ["O", 0.4557, 0.599, 0.2685], ["Si", 0.5878, 0.9545, 0.319], ["O", 0.9801, 0.4487, 0.4179], ["O", 0.218, 0.5341, 0.9173], ["O", 0.7202, 0.1227, 0.5263], ["Si", 0.4879, 0.929, 0.5835], ["O", 0.1368, 0.833, 0.9669], ["O", 0.0681, 0.5313, 0.0997], ["Si", 0.924, 0.8939, 0.666], ["O", 0.7539, 0.2918, 0.3598], ["O", 0.5075, 0.8032, 0.0375], ["O", 0.4655, 0.0383, 0.6667], ["O", 0.4463, 0.7001, 0.7454], ["O", 0.3856, 0.3216, 0.535], ["O", 0.2282, 0.084, 0.2202], ["Zr", 0.5725, 0.4129, 0.0244], ["O", 0.3699, 0.8517, 0.5853], ["O", 0.0689, 0.0482, 0.9091], ["O", 0.3121, 0.8912, 0.1065], ["Zr", 0.3079, 0.9773, 0.3304], ["Zr", 0.2384, 0.3195, 0.6375], ["Si", 0.4445, 0.9187, 0.0753], ["O", 0.1189, 0.8339, 0.2048], ["O", 0.3546, 0.1164, 0.4247], ["O", 0.0419, 0.1381, 0.3496], ["O", 0.8682, 0.5808, 0.0084], ["O", 0.7916, 0.5567, 0.7851], ["O", 0.9924, 0.5819, 0.6081], ["Zr", 0.4792, 0.4731, 0.6103]]}, "run_times": ["r²SCAN and HSE06 on the channel's crystal in our DFT code (8 atoms): 322 s on 16 vCPUs (Intel Xeon).", "melt, quench and vibrations of the glass with PET-MAD, 6 runs (105 atoms): 914 to 1,838 s each on 4 vCPUs (AMD EPYC, Intel Xeon).", "r²SCAN relaxation of the glass in our DFT code, 6 runs (105 atoms): 167 to 313 s each on 16 vCPUs (AMD EPYC).", "levels of the glass in our DFT code, once with HSE06 and twice with dielectric-dependent PBE0, 6 runs (105 atoms): 193 to 270 s each on 16 vCPUs (AMD EPYC).", "melt and quench of the insulator on the channel with PET-MAD, 10 runs (250 atoms): 1,016 to 1,370 s each on 16 vCPUs (AMD EPYC).", "r²SCAN relaxation of the stack in our DFT code, 10 runs (250 atoms): 243 to 719 s each on 16 vCPUs (AMD EPYC, Intel Xeon)."]}